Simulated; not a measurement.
{"material": "amorphous SiO₂/largely crystalline HfO₂ with an oxide layer of 75% Be and 25% Li", "family": "dipole layers between amorphous silica and largely crystalline hafnia", "design": {"dopant": "Li", "codopant": "Be", "share": 75}, "added_cations_1e14_per_cm2": {"Be": 5.44, "Li": 1.81}, "method": "Learned potentials made this structure. NEP89 quenched the two films, and PET-MAD relaxed them, and then, with every mass set to 25 u, melted the middle of the stack at 5000 K, held it at 3200 K for 4.5 ps, cooled it to 1400 K in 9 ps and then to 100 K, and relaxed it. r²SCAN at 500 eV (PAW, Γ point, dipole correction) then relaxed it for up to 12 steps, towards 0.12 eV/Å. Atoms tagged 0 stayed where the potentials put them, and those tagged 2 moved as one body. The undoped stacks' and crystalline oxides' values were calculated beforehand in the DFT code, with the same PAW files. A threshold shift is the vacuum step of a blank, which is the same stack with a layer of HfO₂, less this stack's.", "check_against_measurements": "This method missed its check: for six elements, differences between mean shifts were 0.32 V off, where 0.25 was allowed and predicting no change gives 0.44. That supports a large change's direction, and not its size. The other quantities are unchecked. No measured shift was compared for Be. No measured shift was compared for Li.", "limits": "There is no silicon channel, gate metal or fixed charge, and the layer was put at the interface by hand. The potentials have no explicit long-range electrostatics. PET-MAD's energies favour large dipoles more than r²SCAN's do, so it probably exaggerates differences between layers. The slab's free faces can set its gap. The melt's height is fixed by an assumed volume for each oxide, which the added thickness mostly repeats.", "note": "This is one small glass. Its step scatters from glass to glass by 0.6 to 1.2 V, depending on the layer, so only the mean of many is a prediction. A state's shares are as the DFT code divides it among the atoms, and another division would give other shares.", "zero_of_the_shifts": "The blank only adds HfO₂ to HfO₂, which should shift nothing, yet its vacuum step lies 0.26 ± 0.05 V from that of the stack with no layer, for an unknown cause. So the zero of these shifts is unsure by about that much, and those from the blank were mostly more negative than the measured ones. This layer's mean shift is negative from the blank and positive from the stack with no layer, so the calculation doesn't show which way it moves a threshold.", "threshold_shift_of_all_cells_V": {"mean": -0.21, "standard_error": 0.079, "cells": 128, "mean_from_the_stack_with_no_layer": 0.055}, "r2SCAN": {"vacuum_step_hafnia_less_silica_eV": -1.82, "slab_gap_eV": 3.48, "highest_filled_state_shares": {"O": 0.93, "Si": 0.0, "Hf": 0.06, "Li": 0.0, "Be": 0.0}, "lowest_empty_state_shares": {"O": 0.38, "Si": 0.0, "Hf": 0.62, "Li": 0.0, "Be": 0.0}, "threshold_shift_V": -0.179, "largest_force_left_eV_per_angstrom": 0.059, "dopants": {"Be": {"effective_coordination_number": 3.16, "oxygen_bond_angstrom": 1.583, "share_of_its_oxygens_on_Si": 0.53, "share_of_its_oxygens_on_Hf": 0.65}, "Li": {"effective_coordination_number": 3.68, "oxygen_bond_angstrom": 2.075, "share_of_its_oxygens_on_Si": 0.75, "share_of_its_oxygens_on_Hf": 0.38}}, "Si_O_Si_bridges": 40, "oxygens_on_one_Si": 16, "O_O_bonds": 0}, "HSE06_on_that_structure": {"vacuum_step_hafnia_less_silica_eV": -1.953, "slab_gap_eV": 4.59}, "structure_from_the_learned_potentials": {"cell_angstrom": [10.5, 10.5, 28.0], "elements": "O O O O Si O O Si O O O Si O O Si O O Si O O O O O O O O O O Si O Si O Si O O Si O Si O O O O Si O Si O O Si O O Si Si Si O O Si O O O O O Si Si O Si Si O Si Si Si O O O O O O O O O O O Hf Hf O Hf Hf O O O O O O O O O O O O O Hf O Hf O Hf O O O Hf O O O O Hf O O O O O Hf O Hf O Hf Hf Hf Hf Hf Hf Hf Hf O O O Hf Hf O O Hf O O O Hf O Hf O O Li Be Be Be Be Be O Be O O O O Li", "tags": "101111010100111100110011010010011000100010010101010101110000000101001001112111112221212111222121222222121211122211112212112111112122122222221112111111111111111", "positions_angstrom": [[0.969, 2.001, 10.017], [8.316, 8.392, 5.67], [5.459, 2.028, 16.46], [9.053, 1.165, 10.81], [10.024, 6.146, 15.077], [5.573, 3.649, 11.441], [6.318, 6.711, 5.491], [5.418, 3.445, 15.566], [1.421, 1.264, 5.745], [6.527, 0.747, 10.482], [6.534, 1.057, 6.17], [5.37, 5.598, 6.183], [4.241, 9.895, 10.517], [4.143, 4.832, 9.668], [7.892, 0.042, 11.067], [1.144, 6.488, 15.156], [9.181, 1.003, 5.811], [1.27, 0.757, 9.042], [7.914, 10.129, 12.596], [7.868, 3.712, 12.497], [0.269, 9.429, 5.946], [5.67, 9.144, 5.978], [7.869, 7.516, 12.437], [3.615, 7.438, 9.493], [2.613, 5.385, 7.786], [6.067, 5.675, 13.093], [7.86, 4.992, 8.347], [8.038, 2.604, 7.528], [4.114, 3.534, 10.672], [3.978, 0.631, 5.946], [2.709, 4.539, 6.402], [9.176, 6.187, 10.264], [3.922, 8.328, 10.844], [3.137, 3.019, 6.699], [5.168, 0.045, 8.243], [8.206, 8.943, 8.57], [1.194, 9.849, 9.856], [0.126, 0.5, 6.328], [1.202, 4.577, 5.809], [2.591, 0.856, 8.115], [9.675, 5.4, 16.593], [9.595, 8.329, 7.991], [6.825, 8.054, 6.252], [2.84, 3.5, 11.626], [2.78, 1.459, 6.614], [4.348, 2.066, 9.892], [8.992, 4.563, 6.008], [6.269, 7.282, 12.869], [10.44, 6.802, 6.017], [1.816, 2.587, 13.983], [10.389, 5.257, 6.49], [1.148, 9.314, 11.402], [3.793, 6.082, 8.626], [10.264, 8.435, 11.794], [9.274, 3.526, 9.964], [6.35, 4.112, 12.803], [3.939, 5.173, 5.514], [8.042, 10.459, 8.004], [7.034, 8.044, 7.881], [0.086, 0.824, 7.941], [4.993, 6.322, 7.583], [9.786, 8.22, 6.376], [7.77, 4.099, 6.997], [8.153, 9.129, 10.175], [9.235, 4.966, 9.216], [5.038, 0.595, 9.773], [6.305, 4.276, 6.339], [5.329, 0.082, 6.62], [10.112, 2.414, 10.817], [7.97, 1.132, 6.892], [10.423, 5.112, 8.124], [2.481, 8.385, 11.644], [1.817, 9.414, 17.191], [10.075, 3.538, 18.699], [5.776, 7.06, 22.455], [9.896, 7.065, 18.825], [1.696, 4.399, 16.986], [6.843, 0.092, 18.125], [1.137, 0.177, 12.29], [3.296, 7.651, 15.149], [8.538, 1.809, 20.693], [1.818, 8.806, 22.081], [4.405, 0.057, 20.982], [2.95, 0.758, 15.329], [9.652, 3.559, 20.982], [5.871, 5.513, 18.318], [5.817, 5.304, 20.499], [9.229, 7.557, 14.992], [10.14, 10.362, 18.773], [4.781, 6.15, 16.792], [8.218, 7.055, 22.507], [2.966, 0.057, 22.506], [3.289, 5.307, 20.694], [0.049, 3.014, 12.244], [0.525, 7.059, 22.453], [0.974, 8.996, 14.25], [5.776, 3.556, 22.457], [0.568, 8.805, 20.496], [2.966, 3.556, 22.509], [1.818, 5.306, 22.081], [8.217, 0.056, 22.505], [7.07, 8.806, 22.082], [2.266, 1.685, 17.754], [1.818, 1.805, 22.081], [1.849, 6.827, 17.969], [0.566, 5.307, 20.495], [6.563, 4.418, 16.206], [1.146, 0.504, 14.249], [4.668, 7.149, 18.995], [3.289, 1.808, 20.693], [8.54, 8.806, 20.692], [8.538, 5.308, 20.691], [0.661, 8.576, 18.505], [5.743, 3.191, 14.018], [3.886, 4.048, 15.634], [9.615, 0.251, 14.587], [8.217, 3.558, 22.509], [5.816, 1.799, 20.499], [2.335, 2.728, 15.905], [0.566, 1.798, 20.497], [3.397, 10.489, 17.146], [4.408, 0.041, 18.872], [7.069, 1.805, 22.083], [5.974, 8.737, 18.384], [2.944, 6.018, 16.37], [0.441, 5.366, 18.308], [0.203, 1.658, 18.102], [8.43, 3.744, 16.694], [4.403, 3.558, 20.985], [6.136, 2.031, 18.479], [2.966, 7.056, 22.507], [5.817, 8.805, 20.499], [7.08, 7.113, 18.143], [9.655, 0.058, 20.98], [7.069, 5.307, 22.083], [3.289, 8.807, 20.692], [0.526, 3.559, 22.451], [4.404, 7.059, 20.982], [5.776, 0.058, 22.455], [0.525, 0.057, 22.453], [0.489, 1.746, 16.017], [9.289, 8.962, 13.588], [4.772, 3.569, 18.847], [9.655, 7.058, 20.98], [9.69, 5.15, 13.915], [7.332, 3.639, 18.45], [7.391, 3.014, 10.716], [9.127, 3.765, 13.472], [4.788, 8.192, 15.27], [1.654, 3.12, 12.527], [9.41, 1.597, 15.492], [1.827, 7.837, 14.691], [8.851, 1.79, 17.076], [8.948, 7.316, 11.247], [5.174, 7.717, 11.68], [8.825, 2.936, 14.88], [4.993, 9.207, 16.543], [5.891, 8.07, 14.221], [6.42, 0.204, 16.214]]}, "structure_after_r2SCAN": {"cell_angstrom": [10.5, 10.5, 28.0], "elements": "O O O O Si O O Si O O O Si O O Si O O Si O O O O O O O O O O Si O Si O Si O O Si O Si O O O O Si O Si O O Si O O Si Si Si O O Si O O O O O Si Si O Si Si O Si Si Si O O O O O O O O O O O Hf Hf O Hf Hf O O O O O O O O O O O O O Hf O Hf O Hf O O O Hf O O O O Hf O O O O O Hf O Hf O Hf Hf Hf Hf Hf Hf Hf Hf O O O Hf Hf O O Hf O O O Hf O Hf O O Li Be Be Be Be Be O Be O O O O Li", "tags": "101111010100111100110011010010011000100010010101010101110000000101001001112111112221212111222121222222121211122211112212112111112122122222221112111111111111111", "positions_angstrom": [[1.003, 1.991, 10.029], [8.316, 8.392, 5.67], [5.637, 1.856, 16.219], [9.082, 1.154, 10.792], [10.136, 6.035, 14.919], [5.679, 3.61, 11.288], [6.318, 6.711, 5.491], [5.593, 3.283, 15.36], [1.421, 1.264, 5.745], [6.568, 0.755, 10.476], [6.534, 1.057, 6.17], [5.37, 5.598, 6.183], [4.319, 9.872, 10.54], [4.164, 4.83, 9.643], [7.926, 0.028, 11.066], [1.264, 6.328, 14.926], [9.181, 1.003, 5.811], [1.27, 0.757, 9.042], [7.974, 10.092, 12.587], [8.0, 3.599, 12.32], [0.269, 9.429, 5.946], [5.67, 9.144, 5.978], [7.974, 7.471, 12.366], [3.632, 7.446, 9.47], [2.613, 5.385, 7.786], [6.213, 5.581, 12.96], [7.86, 4.992, 8.347], [8.038, 2.604, 7.528], [4.175, 3.516, 10.614], [3.978, 0.631, 5.946], [2.709, 4.539, 6.402], [9.224, 6.17, 10.254], [3.991, 8.301, 10.822], [3.137, 3.019, 6.699], [5.168, 0.045, 8.243], [8.206, 8.943, 8.57], [1.232, 9.816, 9.801], [0.126, 0.5, 6.328], [1.202, 4.577, 5.809], [2.591, 0.856, 8.115], [9.851, 5.248, 16.411], [9.595, 8.329, 7.991], [6.825, 8.054, 6.252], [2.923, 3.491, 11.596], [2.78, 1.459, 6.614], [4.363, 2.037, 9.857], [8.992, 4.563, 6.008], [6.384, 7.192, 12.76], [10.44, 6.802, 6.017], [1.942, 2.426, 13.85], [10.389, 5.257, 6.49], [1.205, 9.259, 11.334], [3.793, 6.082, 8.626], [10.327, 8.371, 11.699], [9.31, 3.501, 9.909], [6.5, 4.025, 12.633], [3.939, 5.173, 5.514], [8.042, 10.459, 8.004], [7.034, 8.044, 7.881], [0.086, 0.824, 7.941], [4.993, 6.322, 7.583], [9.786, 8.22, 6.376], [7.77, 4.099, 6.997], [8.166, 9.132, 10.168], [9.235, 4.966, 9.216], [5.073, 0.581, 9.772], [6.305, 4.276, 6.339], [5.329, 0.082, 6.62], [10.128, 2.41, 10.79], [7.97, 1.132, 6.892], [10.423, 5.112, 8.124], [2.549, 8.358, 11.616], [1.966, 9.252, 16.966], [10.269, 3.378, 18.491], [6.002, 6.871, 22.207], [10.071, 6.873, 18.6], [1.878, 4.233, 16.766], [7.032, -0.124, 17.819], [1.155, 0.124, 12.212], [3.422, 7.486, 14.889], [8.764, 1.62, 20.445], [2.044, 8.617, 21.833], [4.631, -0.132, 20.734], [3.136, 0.59, 15.153], [9.878, 3.37, 20.734], [6.041, 5.329, 18.055], [6.042, 5.114, 20.251], [9.366, 7.464, 14.934], [10.296, 10.192, 18.559], [4.93, 6.034, 16.538], [8.444, 6.866, 22.259], [3.192, -0.132, 22.258], [3.515, 5.118, 20.446], [0.103, 3.013, 12.209], [0.751, 6.87, 22.205], [1.086, 8.844, 14.082], [6.002, 3.367, 22.209], [0.794, 8.616, 20.248], [3.192, 3.367, 22.261], [2.044, 5.117, 21.833], [8.443, -0.133, 22.258], [7.296, 8.616, 21.835], [2.44, 1.508, 17.579], [2.044, 1.615, 21.834], [2.014, 6.677, 17.717], [0.792, 5.118, 20.247], [6.719, 4.269, 16.016], [1.283, 0.344, 14.173], [4.862, 6.963, 18.75], [3.515, 1.619, 20.445], [8.766, 8.617, 20.444], [8.764, 5.119, 20.443], [0.77, 8.412, 18.24], [5.914, 3.061, 13.815], [4.066, 3.886, 15.426], [9.744, 0.091, 14.533], [8.443, 3.369, 22.261], [6.042, 1.61, 20.251], [2.535, 2.566, 15.737], [0.792, 1.609, 20.249], [3.553, 10.313, 16.959], [4.63, -0.109, 18.644], [7.295, 1.616, 21.835], [6.17, 8.537, 18.13], [3.099, 5.86, 16.109], [0.65, 5.195, 18.086], [0.377, 1.497, 17.919], [8.608, 3.6, 16.49], [4.629, 3.369, 20.738], [6.341, 1.821, 18.224], [3.192, 6.867, 22.259], [6.043, 8.615, 20.251], [7.268, 6.91, 17.879], [9.881, -0.132, 20.732], [7.295, 5.117, 21.836], [3.515, 8.618, 20.444], [0.752, 3.37, 22.203], [4.63, 6.87, 20.734], [6.002, -0.131, 22.207], [0.751, -0.132, 22.205], [0.662, 1.599, 15.861], [9.37, 8.865, 13.515], [4.961, 3.369, 18.591], [9.88, 6.868, 20.732], [9.712, 5.087, 13.752], [7.508, 3.456, 18.23], [7.429, 2.824, 10.556], [9.297, 3.651, 13.277], [4.902, 7.997, 15.121], [1.737, 3.04, 12.447], [9.557, 1.457, 15.353], [1.949, 7.665, 14.457], [9.014, 1.651, 16.91], [9.06, 7.292, 11.215], [5.255, 7.646, 11.61], [9.009, 2.789, 14.7], [5.102, 9.013, 16.358], [6.045, 7.958, 14.125], [6.519, -0.009, 15.91]]}, "run_times": ["melt and quench of 2 cells with the learned potential PET-MAD, 64 runs (159 atoms): 2,230 to 5,603 s each on 4 vCPUs (AMD EPYC, Intel Xeon).", "r²SCAN relaxation, 128 runs (159 atoms): 107 to 1,411 s each on 16 vCPUs (AMD EPYC, Intel Xeon).", "HSE06 single point, 4 runs (159 atoms): 487 to 757 s each on 16 vCPUs (AMD EPYC, Intel Xeon)."]}